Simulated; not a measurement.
{"formula": "Ba2RuO5", "space_group": "P4/mmm", "property": "magnetic ground state among collinear orders", "method": {"name": "r²SCAN", "program": "dft", "known_error": "On oxides and halides that come out as metals without a U in our tests, it told rightly whether a magnet has a net moment or is an antiferromagnet in 25 of 44, and gave moments to 32 of 38 that have no magnetic order. Its competing phases and elements may have used one too. Put on one zero, their energies agreed within 0.13 meV per atom in nine of ten, but about one magnetic run in fifty ended in another state."}, "notes": ["The moments are spins alone, and a site's is that within a sphere whose radius is about 0.4 of its atom's shortest bond. That holds only a third to three quarters of a 4d or 5d ion's spin.", "A label such as O2 counts that element's sites, in the structure's order.", "Without a U, r²SCAN can turn an insulating oxide or halide with moments into a metal.", "r²SCAN can give a metal moments that are too large, or that the real one lacks, and can choose the wrong order."], "caution": "Some of these results are doubtful; see the notes after them.", "structure": {"cell": {"a": 5.884, "c": 3.845}, "sites": [["Ba", "2e", 0, 0.5, 0.5], ["Ru", "1a", 0, 0, 0], ["O", "1b", 0, 0, 0.5], ["O", "4j", 0.2277, 0.2277, 0]], "relaxed_in": "r²SCAN", "starting_structure": "a calculated one from the Open Quantum Materials Database"}, "values": {"magnetic_order": "antiferromagnetic", "kind_of_order_is_decided_in_this_method": true, "net_moment_μB_per_formula_unit": 0.0, "site_moments_μB": {"Ru": [0.91, -0.91], "O2": [0.08, -0.08]}, "list_of_orders": [{"order": "the ground state's order (spins opposed in all of the Ru–Ru pairs at 3.86 Å and all at 5.89 Å)", "energy_meV_per_magnetic_atom": -32}, {"order": "spins opposed in all of the Ru–Ru pairs at 3.86 Å and half at 5.89 Å", "energy_meV_per_magnetic_atom": -30}, {"order": "spins opposed in all of the Ru–Ru pairs at 3.86 Å and none at 5.89 Å", "energy_meV_per_magnetic_atom": -27}, {"order": "parallel spins", "energy_meV_per_magnetic_atom": 0}]}, "ground_state": {"method": "r²SCAN", "program": "dft", "energy_above_hull_meV_per_atom": 72}, "notes_on_the_results": {"notes": ["By their coarse meshes of k-points, the list's energies can be several meV off.", "Spins are opposed in all of the Ru–Ru pairs at 3.84 Å. The spins form alternating (111) layers, 2.8 Å apart. The pairs that O bridges at over 140° are Ru–O–Ru at 3.84 Å (180°), all opposed.", "This is the lowest state found from 11 collinear starts. The list's distances and energies, per Ru, are from rougher runs with fewer k-points, on the structure relaxed from parallel spins. With the two compared states relaxed and with the full k-points, this state lies 31 meV per Ru below parallel spins. The list leaves out further states, from +7.3 up.", "The ground state leaves out spin–orbit coupling, which is strong on Ru, and can change or remove the moments, and with them the order and any gap."]}}